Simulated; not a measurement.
{"formula": "TiTaZn", "space_group": "Cmme", "property": "orbital make-up of the electronic states", "method": {"name": "r²SCAN, with Löwdin's projections of the states", "program": "our DFT code", "known_error": "In our tests on 61 crystals, our DFT code and VASP agreed within 0.05 eV on a centre and 1 point on a share nine times in ten, but another choice of orbitals often changes a share by 10 to 60% of itself, and typically moves a centre by 0.1 eV, or by 0.3 for an early metal's d and 0.7 for a metal's p."}, "notes": ["Our DFT code projects the states on free atoms' orbitals, made orthogonal by Löwdin's method, and our own script averages over energy, so counts and shares are approximate.", "A shell's centre is the mean energy of the middle 80% of its filled states, over all its element's atoms, and its marks are the means around their 10% and 90% points. Its count includes its share of the bonds, so a formally empty shell has one too.", "In our tests against measurement (in arXiv:1505.05245 and arXiv:2007.11150), r²SCAN put the d states of Zn and Cd 1.6 to 3.2 eV too high.", "Energies are from the Fermi level, and states are counted down to −17 eV. A shell may have gaps between its marks, so its centre is a mean and needn't be a level. Weight in a distant band can pull a mark far out, and the centre too.", "Densities of states are of both spins, and are converged to about 5%, except beside narrow peaks and in dips. Those at the Fermi level are averaged over about 0.1 eV, so beside a steep edge they take in its tail.", "The rest of the states lies in shells that aren't named, such as most elements' outer s, or in no orbital, as between the atoms. Most metals' empty p shells aren't projected on, so their neighbours' counts and shares take in part of that weight.", "These states are calculated without spin–orbit coupling, which would split Ta 5d.", "The remaining notes are on the crystal's structure and ground state.", "r²SCAN can give a metal moments that are too large, or that the real one lacks, and can choose the wrong order."], "caution": "The crystal's structure or ground state is in some doubt; see the notes after the results.", "values": {"filled_shells": {"Ti 3d": {"electrons_per_atom": 3.0, "centre_eV": -1.36, "lower_mark_eV": -3.3, "upper_mark_eV": -0.3}, "Ta 5d": {"electrons_per_atom": 4.1, "centre_eV": -1.76, "lower_mark_eV": -3.6, "upper_mark_eV": -0.4}, "Zn 3d": {"electrons_per_atom": 10.0, "centre_eV": -7.55, "lower_mark_eV": -8.1, "upper_mark_eV": -7.1}}, "states_at_the_fermi_level_per_eV_per_atom": 0.85, "mean_states_per_eV_per_atom_in_ranges_from_the_fermi_level": {"−1.5 to 0 eV": 0.98, "−0.3 to 0 eV": 0.99, "0 to 0.3 eV": 0.73, "0 to 1.5 eV": 0.65}, "shares_at_the_fermi_level_percent": {"Ti 3d": 40, "Ta 5d": 35, "the rest": 25}, "states_at_the_fermi_level_per_eV_per_atom_of_its_element": {"Ti 3d": 1.02, "Ta 5d": 0.88, "Zn 3d": 0.009}}, "structure": {"cell": {"a": 3.605, "b": 4.204, "c": 13.047}, "sites": [["Ti", "4g", 0, 0.25, 0.2323], ["Ta", "4g", 0, 0.25, 0.5928], ["Zn", "4g", 0, 0.25, 0.9271]], "relaxed_in": "r²SCAN", "starting_structure": "a calculated one from the Alexandria database"}, "ground_state": {"method": "r²SCAN", "program": "our DFT code", "energy_above_hull_meV_per_atom": 121, "magnetic_order": "antiferromagnetic", "kind_of_order_is_decided_in_this_method": false}, "notes_on_the_results": {"notes": ["Within 1.5 eV of the Fermi level the density of states, per eV and atom and averaged over about 0.1 eV, is highest (1.17) at −0.95 eV. It stays above half of that from −2.68 to +0.97 eV, which reaches beyond those 1.5 eV. Within 1.5 eV of the Fermi level it is lowest (0.44) at +1.35 eV.", "The remaining notes are on the crystal's structure and ground state.", "The crystal's relaxation began in space group Aem2 with 6 atoms in the primitive cell, and ended within 0.03 Å of the higher symmetry of space group Cmme.", "The magnetic order is undecided, since the lowest states are too close to rank with confidence."]}, "run_times": {"this_property": ["Our DFT code, r²SCAN single point with density of states (6 atoms, 507 k-points, 2,880-point k-mesh for the density of states, spin-polarised): 38 s on 16 vCPUs (AMD EPYC)."]}}